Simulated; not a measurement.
{"material": "amorphous Al₆₆Hf₂₄Y₁₀ oxide", "nominal_atomic_percent": {"Al": 25.19, "Hf": 9.16, "O": 61.83, "Y": 3.82}, "how_its_cells_were_made": "The learned potential PET-MAD-S 1.6 cooled 6 melts of about 100 atoms (starting temperature 3500 to 4500 K) at 76 to 98 K/ps, with its pressure corrected to DFT's, to 45% of their starting temperature, and then to 300 K in a few ps. VASP, in r²SCAN+rVV10 without spin, then relaxed each glass's atoms and volume at 0 K. Springs kept the hot anions from pairing. So fast a quench leaves more disorder than a real glass has, and the composition may really crystallise or unmix.", "cell": "Number 1 of 6. One cell's values scatter about the glass's.", "atoms_in_the_cell": {"Al": 26, "Hf": 9, "O": 63, "Y": 4}, "structure": {"method": "A learned potential's quench, last relaxed in r²SCAN+rVV10 by our DFT code.", "cubic_cell_side_angstrom": 10.571, "positions_angstrom": {"Al": [[4.13, 2.75, 8.79], [9.35, 5.04, 9.34], [8.08, 5.0, 1.35], [8.97, 8.6, 3.36], [0.92, 8.2, 4.8], [3.33, 8.11, 3.59], [3.02, 5.54, 4.48], [2.17, 0.33, 9.4], [7.41, 9.62, 8.34], [5.12, 5.33, 6.54], [2.01, 4.55, 7.36], [10.23, 0.81, 4.19], [9.01, 6.1, 4.25], [5.72, 2.89, 2.0], [6.58, 2.47, 7.51], [2.9, 8.62, 6.84], [8.31, 3.42, 3.56], [0.34, 10.13, 7.19], [4.7, 10.45, 7.57], [9.43, 3.91, 6.51], [4.6, 1.08, 0.6], [4.95, 10.12, 2.9], [1.4, 2.04, 6.74], [2.24, 4.72, 10.36], [6.99, 0.99, 4.06], [8.5, 0.79, 6.6]], "Hf": [[7.48, 10.56, 0.79], [10.33, 2.44, 0.6], [6.26, 8.37, 5.5], [4.4, 2.41, 5.26], [0.89, 6.19, 2.05], [4.32, 8.49, 9.89], [1.34, 7.47, 9.53], [5.71, 5.13, 9.88], [8.97, 7.65, 0.52]], "O": [[0.61, 3.66, 6.67], [2.74, 2.99, 7.75], [5.85, 3.2, 8.92], [4.08, 2.11, 1.94], [7.88, 7.67, 4.39], [8.91, 3.4, 1.86], [7.93, 9.08, 9.95], [1.48, 5.04, 3.65], [9.74, 7.05, 2.89], [9.03, 5.22, 7.56], [3.18, 9.8, 2.92], [8.99, 1.03, 0.37], [5.64, 6.45, 5.3], [5.61, 9.6, 8.84], [7.78, 5.18, 3.22], [1.41, 3.86, 1.11], [4.89, 1.56, 7.17], [9.26, 4.38, 4.83], [1.53, 5.39, 8.82], [2.44, 1.99, 5.26], [4.59, 9.2, 6.3], [9.8, 6.83, 9.33], [6.59, 2.73, 3.54], [6.25, 1.71, 0.74], [0.6, 8.59, 8.1], [7.75, 4.98, 10.09], [5.09, 0.81, 4.3], [3.08, 10.08, 8.03], [7.39, 10.47, 5.42], [4.97, 9.95, 0.95], [2.45, 9.26, 10.38], [10.26, 9.59, 4.04], [3.15, 7.61, 8.4], [7.23, 0.78, 7.96], [2.22, 6.32, 0.53], [10.38, 1.03, 5.96], [0.39, 8.09, 0.72], [5.19, 8.5, 3.63], [9.8, 5.63, 0.88], [8.79, 9.29, 1.79], [0.64, 1.37, 2.85], [3.7, 6.44, 3.09], [7.23, 8.21, 7.24], [5.01, 6.9, 0.16], [1.05, 0.91, 8.09], [8.24, 2.59, 6.73], [3.27, 5.17, 6.26], [5.51, 5.88, 8.11], [3.72, 1.29, 9.71], [1.54, 7.92, 3.11], [6.76, 10.48, 2.71], [2.7, 7.5, 5.25], [10.1, 3.47, 9.57], [3.94, 3.96, 4.03], [9.15, 9.88, 7.41], [1.46, 9.44, 5.97], [1.24, 0.98, 0.24], [3.82, 4.12, 9.96], [10.27, 7.02, 5.39], [8.71, 1.66, 4.0], [5.73, 3.67, 6.27], [7.43, 6.82, 1.36], [6.04, 4.5, 1.42]], "Y": [[9.3, 7.45, 7.3], [1.27, 9.9, 1.77], [5.86, 6.35, 2.82], [2.21, 2.95, 2.98]]}}, "density": {"method": "The volume that VASP's r²SCAN+rVV10 gave after the learned potential's quench.", "known_error": "It was 4% from the measured density (root mean square) in 45 oxide glasses and dense films.", "g_per_cm3": 5.16}, "thermal_conductivity": {"method": "Calculated by the harmonic theory of Allen and Feldman, in r²SCAN+rVV10 without spin, by our plane-wave PAW DFT code. That relaxed the cell's atoms again at its volume, to 0.003 eV/Å, and found its force constants by perturbation theory, at 500 eV and Γ. They were interpolated to 4×4×4 wavevectors, with the long-ranged forces of the Born charges. A mode's diffusivity sums its couplings to the others by the heat flux, and we gave that sum's delta function a Gaussian's standard deviation of 1.4 meV, which is four spacings of the lower half of the modes. The modes have Bose–Einstein statistics, and the structure is frozen at every temperature. Anharmonicity, the long free paths of sound waves, any electrons' heat and a film's interfaces are left out.", "known_error": "It usually reads low, and it failed its check on films. For about 55 bulk oxide glasses at room temperature, it gave a median 0.8 of the measured value, and 0.65 to 1.1 for eight in ten. About a quarter of those were measured as diffusivities, which we multiplied by our own heat capacities. For 19 oxide and nitride films the median was 0.8 too, but that range was 0.5 to 1.6, and it predicted the changes between one laboratory's films no better than assuming none. In–Zn and In–Ga–Zn oxides read 0.45 to 0.75, and no oxide of Hf or Zr could be checked. Other temperatures are nearly unchecked, and the cold values can be much lower still, as Si₃N₄'s was at 100 K.", "at_300_k_w_per_m_k": 1.01, "along_x_y_and_z_at_300_k_w_per_m_k": [1.07, 1.01, 0.945], "by_temperature_w_per_m_k": {"100 K": 0.403, "150 K": 0.614, "200 K": 0.784, "250 K": 0.914, "300 K": 1.01, "400 K": 1.14, "500 K": 1.21, "600 K": 1.25}}, "dielectric_response": {"method": "Perturbation theory in r²SCAN+rVV10 by our DFT code, on a shifted 2×2×2 mesh, with the ions' part from the harmonic modes at Γ. One soft mode can dominate that part in a cell.", "known_error": "These weren't themselves checked against measurements. In 356 oxide cells both constants were a median 2% above those of a method in VASP, whose static constant erred by about 25% against measured oxides. That one was 1.6 to 1.8 times too high for five of nine films with much La or Zr, and only 0.4 to 0.6 of the four highest measured constants, those of Nb₂O₅, SrTa₂O₆, LaLuO₃ and a bismuth borate.", "electronic_dielectric_constant": 3.31, "static_dielectric_constant": 11.8, "mean_born_charges_e": {"Al": 2.85, "Hf": 4.6, "O": -2.07, "Y": 3.7}}, "run_times": ["r²SCAN+rVV10 relaxation, perturbation theory with a field and Allen–Feldman sums in our DFT code (102 atoms): 579 s on 16 vCPUs (AMD EPYC)."]}